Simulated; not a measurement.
{"formula": "Sr2Ti2O5", "space_group": "P4/mmm", "property": "relaxed structure and formation energy", "method": {"name": "r²SCAN", "program": "dft", "known_error": "On oxides and halides in our tests, it missed measured formation enthalpies by 0.07 eV per atom and volumes by 1% on average. Its competing phases and elements may have used any of our builds. Put on one zero, their energies agreed within 0.13 meV per atom in nine of ten, but about one magnetic run in fifty ended in another state."}, "notes": ["A learned potential took the relaxation's first steps, and DFT finished it. No distortion of lower symmetry was looked for, except any that an order of spins or orbitals brings, so the crystal may be unstable against one.", "The hull is built from a list of measured and predicted phases of these elements, in the same method. Most of those were relaxed by a learned potential and then loosely by DFT, which in a few left the potential's cell as it was.", "In our tests the cohesive energies of 22 transition metals missed by 0.4 eV per atom on average, and a compound carries its elements' errors in proportion.", "The states at the Fermi level are averaged over about 0.1 eV.", "A label such as Sr1 counts that element's sites, in the structure's order.", "The formation energy is relative to fcc Sr (ferromagnetic in r²SCAN, unlike the real metal; the moments lower that metal by about 8 meV per Sr atom), ω-Ti (lower in r²SCAN than its usual form) and O₂ molecules.", "Without a U, r²SCAN can turn an insulating oxide or halide with moments into a metal.", "r²SCAN can give a metal moments that are too large, or that the real one lacks, and can choose the wrong order."], "caution": "Some of these results are doubtful; see the notes after them.", "values": {"formation_energy_eV_per_atom": -3.177, "energy_above_hull_meV_per_atom": 61, "cohesive_energy_eV_per_atom": 6.2, "band_gap_eV": 0.0, "states_at_fermi_level_per_eV_per_atom": 0.19, "unenhanced_sommerfeld_coefficient_mJ_per_K2_per_mol_of_atoms": 0.46, "density_g_per_cm3": 4.97, "volume_Å3_per_atom": 13.03, "magnetic_order": "antiferromagnetic", "kind_of_order_is_decided_in_this_method": true, "net_moment_μB_per_formula_unit": 0.0, "dimensions_of_bonding": 3, "is_polar": false, "nearest_neighbours_Å": {"Ti–O": 1.95, "Sr–O": 2.64}, "neighbours": {"Sr1": "12 O (4 at 2.77 and 8 at 2.84 Å) [SrO₁₂ cuboctahedron]", "Sr2": "8 O at 2.64 Å [distorted SrO₈ cube]", "Ti": "5 O (1 at 1.95 and 4 at 1.96 Å) [TiO₅ square pyramid]", "O1": "2 Ti at 1.95 Å (180° apart) and 4 Sr at 2.77 Å", "O2": "2 Ti at 1.96 Å (174° apart) and 4 Sr (2 at 2.64 and 2 at 2.84 Å)"}, "shortest_distances_of_other_pairs_Å": {"Sr–Ti": 3.34, "Ti–Ti": 3.73, "Sr–Sr": 3.81}, "lowest_mixture_of_other_formulas": [{"formula": "Sr3Ti2O7", "space_group": "I4/mmm", "share_of_atoms": 0.889, "formation_energy_eV_per_atom": -3.395, "structure_is_from": "the Materials Project"}, {"formula": "Ti2O", "space_group": "Pnnm", "share_of_atoms": 0.111, "formation_energy_eV_per_atom": -1.986, "structure_is_by_analogy": true}], "energy_above_that_mixture_meV_per_atom": 61}, "structure": {"cell": {"a": 3.921, "c": 7.63}, "sites": [["Sr", "1a", 0, 0, 0], ["Sr", "1b", 0, 0, 0.5], ["Ti", "2h", 0.5, 0.5, 0.2553], ["O", "1c", 0.5, 0.5, 0], ["O", "4i", 0, 0.5, 0.2689]], "relaxed_in": "r²SCAN", "before_relaxation": {"source": "a calculated one from the Open Quantum Materials Database", "space_group": "P4/mmm", "cell": {"a": 3.94, "c": 7.554}, "sites": [["Sr", "1a", 0, 0, 0], ["Sr", "1b", 0, 0, 0.5], ["Ti", "2h", 0.5, 0.5, 0.2573], ["O", "1c", 0.5, 0.5, 0], ["O", "4i", 0, 0.5, 0.2719]]}}, "notes_on_the_results": {"notes": ["Through its 12 O, Sr1 shares faces with 6 Sr and 8 Ti, and corners with 12 Sr. Through its 8 O, Sr2 shares faces with 2 Sr, edges with 4 Sr and 8 Ti, and corners with 8 Sr. Through its 5 O, Ti shares faces with 4 Sr, edges with 4 Sr, and corners with 5 Ti (Ti–O–Ti 174 to 180°).", "Another structure of this formula, one from the Materials Project in space group Imma, lies 9 meV per atom above the crystal.", "Not all of this formula's structures in our list were calculated, and another may lie nearer to the crystal in energy than the one that is 9 meV per atom higher.", "The relaxed crystal is itself among the listed phases, one from OQMD.", "It has no gap, as the valence and conduction bands overlap, by at least 0.49 eV."]}, "run_times": {"relaxation_and_ground_state": ["The learned potential PET-MAD, first guess at the structure, which DFT may not use (9 atoms): 9 s on 4 vCPUs (Intel Xeon).", "r²SCAN single point, 18 runs: from 4 s (9 atoms, 72 k-points, spin-polarised) to 29 s (18 atoms, 392 k-points, spin-polarised) on 4 vCPUs, summing to 3.9 min.", "r²SCAN relaxation, 2 runs (9 atoms): 8 s (384 k-points, 4 steps) and 27 s (300 k-points, spin-polarised, 5 steps) on 4 vCPUs.", "r²SCAN single point with band energies, 3 runs (18 atoms, 392 k-points, spin-polarised): from 17 s (bands at 14 k-points) to 70 s (bands at 328 k-points) on 16 vCPUs, summing to 1.8 min.", "Together these used 47 vCPU-minutes."]}}